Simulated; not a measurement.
{"formula": "La3AlO", "space_group": "Pm-3m", "property": "Raman spectrum", "method": {"name": "harmonic modes at Γ, from force constants by displacements in r²SCAN+rVV10", "program": "The DFT code, with our own scripts for the modes and their symmetries", "known_error": "In our tests on 8 metals, half of 23 measured Raman lines were met within 2.1%, but three were 13 to 15% off."}, "notes": ["The k-points can move a metal's low modes far: in our tests a denser mesh raised one by half in one metal, and made a large imaginary one real in another."], "values": {"lines_allowed_by_symmetry": 0, "strongest_line_cm-1": null, "strongest_line_percent_of_area": null, "strongest_line_efficiency_1e-9_per_cm_per_sr": 0, "total_efficiency_1e-9_per_cm_per_sr": 0, "lines": [], "optical_modes_by_where_symmetry_allows_them": {"infrared": "3T1u", "neither Raman nor infrared": "T2u"}}, "structure": {"cell": {"a": 5.018}, "sites": [["La", "3c", 0, 0.5, 0.5], ["Al", "1a", 0, 0, 0], ["O", "1b", 0.5, 0.5, 0.5]], "relaxed_in": "r²SCAN+rVV10", "starting_structure": "a calculated one from the Materials Project"}, "ground_state": {"method": "r²SCAN+rVV10", "program": "dft", "energy_above_hull_meV_per_atom": 0, "magnetic_order": "none"}, "notes_on_the_results": {"notes": ["There is no first-order Raman line. Weaker scattering by pairs of phonons isn't calculated.", "A separate calculation of its harmonic spectrum, by frozen waves, found no imaginary mode at its own wavevectors."]}, "run_times": {"this_property": ["r²SCAN+rVV10 finite-difference Γ-point phonons with their ground state (5 atoms, 686 k-points): 95 s on 4 vCPUs (AMD EPYC 9R45)."]}}